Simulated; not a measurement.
{"formula": "NbNiGe", "space_group": "Pnma", "property": "optical response and colour of a metal", "method": {"name": "r²SCAN", "program": "dft", "known_error": "In our tests on 21 metals, its reflectance near 633 nm missed the measured one by 4 percentage points in the median, but by 19 to 28 in copper, TiN and AuAl₂, and in an earlier test by 38 in VN."}, "notes": ["The spectrum is that of independent particles, without local fields or spin–orbit coupling. The free electrons' damping isn't calculated, but taken as 0.1 eV. The transitions between bands are smeared by 0.1 eV, and their lifetimes, which would smooth peaks and dips, are left out.", "A reflectance is a flat surface's at normal incidence, and the colour is that of its mirror reflection in daylight. They and ε are means over polarisations. The film is free-standing and has that mean ε, and the sunlight is AM1.5G. The sphere is far smaller than the wavelength, and a value for a range is a mean over photon energy.", "The lowest plasmon is taken as the first energy at which ε₁ rises through zero with an ε₂ under 2, or under 5 if that zero is sharp. The strongest peak of energy loss can lie far higher. Over 8 eV ε₁ often grazes zero, so the plasmon can be many eV wide, and another zero could have counted. Its energy hasn't been tested against measurement."], "values": {"unscreened_plasma_energy_of_free_electrons_eV": 2.68, "least_unscreened_plasma_energy_over_polarisations_eV": 2.24, "polarisation_of_plasmon_and_onset": "along a", "lowest_plasmon_eV": 20.49, "interband_onset_eV": null, "reflectance_percent": {"450 nm": 50, "550 nm": 53, "633 nm": 51, "650 nm": 52}, "permittivity_at_633_nm": {"ε1": 6.5, "ε2": 23}, "interband_ε2": {"0.5 eV": 65, "0.75 eV": 33, "1 eV": 24, "1.25 eV": 24, "1.5 eV": 26, "2 eV": 22, "3 eV": 15, "5 eV": 11}, "colour_CIELAB": {"L*": 77, "a*": -2, "b*": 3, "C*": 3}, "sunlight_absorbed_by_an_opaque_piece_percent": 46, "daylight_through_a_10_nm_film_percent": 20, "width_of_hyperbolic_range_eV": 0.0, "absorption_of_a_small_sphere_in_water_um2_per_um3": {"400 to 700 nm": 12, "700 to 1350 nm": 4.5}, "mean_interband_ε2_from_800_to_2500_nm": 31}, "structure": {"cell": {"a": 6.295, "b": 3.756, "c": 7.173}, "sites": [["Nb", "4c", 0.0168, 0.25, 0.1768], ["Ni", "4c", 0.1592, 0.25, 0.5704], ["Ge", "4c", 0.2826, 0.25, 0.8847]], "relaxed_in": "r²SCAN", "starting_structure": "a calculated one from the Materials Project"}, "ground_state": {"method": "r²SCAN", "program": "dft", "energy_above_hull_meV_per_atom": 0, "magnetic_order": "none"}, "notes_on_the_results": {"notes": ["The free electrons' plasma energy is 2.68 eV (3.1 along a, 2.2 along b and 2.6 along c). The plasmon is given for light polarised along a, where the crystal conducts best. That polarisation's ε₁ first rises through zero at 0.73 eV, but with an ε₂ of 37 that is too damped to count as a plasmon. The lowest zero that is sharp, or has little loss, is the plasmon at 20.49 eV.", "For light polarised along a, the ε₂ of the transitions between bands is already over 1 at 0.3 eV, the lowest energy that is looked at, so no onset is given. A clear window, in which it stays under 1 just above the plasmon, is looked for only where the plasmon lies under 5 eV.", "At 633 nm, by axis, ε is 8.9 + 16i along a, 7.5 + 22i along b and 3.1 + 30i along c. Depending on the polarisation, it reflects 45% along a, 51% along b and 59% along c, a contrast of 14 points.", "The absorption of a small sphere of it in water has no strong, clear peak between 0.5 and 5 eV, but rises to 46 μm² per μm³ by 5 eV. The sphere's plasmon needs ε₁ near −3.5 and a small ε₂.", "From 2.25 eV to 3.15 eV, ε₁ is negative for one polarisation and positive for another, and that is the widest of several such stretches. But to count as hyperbolic it has to be larger in size than ε₂ in both, and no such range is 0.05 eV wide. Within that stretch it comes nearest at 2.76 eV, where ε is 4.0 + 17i along a, 3.4 + 16i along b and −2.5 + 17i along c."]}, "run_times": {"this_property": ["r²SCAN single point with independent-particle optics (12 atoms, 360 k-points, 93 empty bands): 40 min on 4 vCPUs (AMD EPYC)."]}}